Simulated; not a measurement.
{"formula": "Cs2NaMnO4", "space_group": "P2_1/m", "property": "Bader charges", "method": {"name": "r²SCAN+U (U = 1.7 eV on Mn), with Bader's analysis of the density", "program": "our DFT code", "known_error": "In our tests on over 100 crystals, our DFT code's and VASP's mean charges of an element differed by 0.01 e in the median, and by about 0.3 e at most, in perchlorates, where our DFT code's match a calculation with all the electrons."}, "notes": ["A Bader charge is not an oxidation state: in a salt it's usually smaller, and in an alloy it also counts how the atoms share the space.", "Our own script averages the atoms' charges, and gives any maximum of the density on a bond between two like atoms of a non-metal or metalloid to those atoms.", "The remaining notes are on the crystal's structure and ground state.", "In our tests on oxides, the gap in r²SCAN with a U missed measured ones by 0.5 eV on average, and was about as often too wide as too narrow.", "r²SCAN+U can choose the wrong magnetic order, or give one to a crystal that really has none."], "caution": "The crystal's structure or ground state is in some doubt; see the notes after the results.", "structure": {"cell": {"a": 6.035, "b": 6.133, "c": 8.253, "beta": 92.79}, "sites": [["Cs", "2e", 0.1503, 0.25, 0.182], ["Cs", "2e", 0.6993, 0.25, 0.4904], ["Na", "2e", 0.6287, 0.25, 0.973], ["Mn", "2e", 0.2071, 0.25, 0.7589], ["O", "2e", 0.199, 0.25, 0.5545], ["O", "2e", 0.9451, 0.25, 0.8253], ["O", "4f", 0.3468, 0.0276, 0.8332]], "relaxed_in": "r²SCAN+U (U = 1.7 eV on Mn)", "starting_structure": "a guess, made by putting other elements into another crystal's structure, and relaxing or resizing it with learned potentials"}, "values": {"mean_charges_e": {"Cs": 0.85, "Na": 0.88, "Mn": 1.93, "O": -1.13}, "mean_basin_volumes_Å3": {"Cs": 33.4, "Na": 8.4, "Mn": 7.7, "O": 17.4}}, "ground_state": {"method": "r²SCAN+U", "program": "our DFT code", "energy_above_hull_meV_per_atom": 0, "magnetic_order": "ferromagnetic", "kind_of_order_is_decided_in_this_method": false}, "notes_on_the_results": {"notes": ["The remaining notes are on the crystal's structure and ground state.", "The magnetic order is undecided, since the lowest states are too close to rank with confidence.", "The gap depends on the order: in r²SCAN+U and on the same k-points, another state, with opposed spins and no net moment, has a gap that is 0.14 eV wider."]}, "run_times": {"this_property": ["Our DFT code, r²SCAN+U single point with Bader charges (16 atoms, 144 k-points, spin-polarised): 40 s on 16 vCPUs (Intel Xeon)."]}}